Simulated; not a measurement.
{"material": "amorphous Hf₂Ta₂O₉ on Si", "family": "amorphous insulators on silicon, germanium and other cubic channels", "design": {"channel": "Si", "host": "Ta", "guest": "Hf", "share": 0.5, "nitrogen": 0}, "what": "one periodic stack of amorphous Hf₂Ta₂O₉ and Si(001), with two interfaces", "formula": "Hf16Ta16O88Si88", "method": "A stack is periodic, with two abrupt interfaces on Si(001), and has no native oxide, interlayer, hydrogen or fixed charge. The insulator has just enough extra anions to take the electrons of the faces' cut bonds. The insulator was melted and quenched between the faces by the learned potential PET-MAD, with every mass set to 25 u, under restraints that keep the channel whole, its back bonds free of anions, the anions apart and the film unpolarised. Then r²SCAN relaxed it for up to about eight steps at one k-point, with the channel's inner planes held, and lined up the two sides by the potentials at their atoms. The insulator's edges are medians over 6 cells of the glass alone, which PET-MAD quenched and r²SCAN relaxed. They are from PBE0 with 1/ε∞ of exact exchange, in one snapshot of PET-MAD's zero-point and 300 K vibrations. The channel's edges are HSE06's at r²SCAN's lattice, with the valence edge raised as spin–orbit coupling raises r²SCAN's. The code is our DFT code, but for the channel's lattice and spin–orbit shift and the glass's ε∞, which are VASP's.", "check_against_measurements": {"summary": "This method failed its check, against internal photoemission from one group on 12 channels and photoemission from seven groups on silicon. Between channels, a change in the insulator's conduction edge over the channel's valence edge was 0.68 eV off (root mean square), where 0.5 was allowed and predicting no change gives 0.70. A change of insulator was 0.69 eV off for electrons, against 0.64, and 0.87 for holes, against 0.92. Without silica, both were about twice as far off as predicting no change. Against internal photoemission, the conduction edges of insulators other than silica lay 0.5 eV too low on silicon, on average, and 0.5 eV too high on germanium. Barriers for holes were 0.7 eV too high on average, and Al₂O₃'s and HfO₂'s on silicon 0.9 to 2.3 eV too high. Nine of the alloy channels weren't compared, SiGe among them. The channel's gap, which the barrier for electrons subtracts, is unchecked, as are the density, the permittivity and the bonds.", "properties": {}}, "caveats": ["The potential feels no long-range field, and it sets where the ions near the interface end up, and so the interface's dipole. Melting eight pairs again in r²SCAN moved their mean barriers by up to 0.7 eV, and the standard errors leave that out.", "A stack has a gap if r²SCAN gives it over 0.3 eV at its one k-point. The others are averaged in, and the mean is unsound if they are the majority.", "By our own rule, a cell is partly crystallised if its cations' strongest Bragg peak is over half a perfect crystal's. Glassy ones have 0.15 to 0.4 of it, and some lie between.", "The hybrid's gaps of these glasses can miss those of real films by about 2 eV either way. Silica's is 9.9 eV against a measured 8.9 (Afanas'ev and Stesmans, 2000)."], "against_photoemission": "This very pair wasn't compared. In the check's Al₂Hf₂O₇ on Si, the insulator's conduction edge over the channel's valence edge is 0.76 eV below one group's measured value, and the barrier for holes is 1.77 eV above one group's measured value. In the check's HfO₂ on Si, the insulator's conduction edge over the channel's valence edge is 0.65 eV below the median of 3 series of measurements (whose values span 0.1 eV), and the barrier for holes is 1.12 eV above the median of 6 series of measurements (whose values span 0.6 eV). In the check's Hf₀.₇Si₀.₃O₂ on Si, the insulator's conduction edge over the channel's valence edge is 0.37 eV below the median of 2 series of measurements (whose values span 0.5 eV), and the barrier for holes is 1.20 eV above the median of 2 series of measurements (whose values span 0.6 eV). In the check's Hf₀.₉Si₀.₁O₂ on Si, the insulator's conduction edge over the channel's valence edge is 0.25 eV below one group's measured value, and the barrier for holes is 0.63 eV above one group's measured value. In the check's Ta₂O₅ on Si, the barrier for holes is 0.53 eV above one group's measured value. This design may miss by another amount.", "this_stack": {"electron_barrier_ev": 1.228, "hole_barrier_ev": 3.532, "r2scan_gap_at_one_k_point_ev": 1.173}, "mean_of_all_stacks": {"electron_barrier_ev": 1.043, "hole_barrier_ev": 3.718, "percent_with_a_gap": 100.0}, "partly_crystallised": false, "strongest_bragg_peak_of_the_cations": 0.211, "mean_atom_of_the_channel_faces": {"bonds_to_insulator_anions": 2.0, "bonds_to_insulator_cations": 0.0, "bonds_along_the_face": 0.0, "share_with_under_four_bonds": 0.0}, "largest_force_left_ev_angstrom": 0.139, "quench_ps": 13.8, "structure_from_learned_potential": {"lattice_angstrom": [[10.88, 0.0, 0.0], [0.0, 10.88, 0.0], [0.0, 0.0, 32.357]], "sites_fractional": [["Si", 0.9739, 0.9846, 0.4154], ["Si", 0.2719, 0.2567, 0.4279], ["Si", 0.9852, 0.4998, 0.425], ["Si", 0.2897, 0.7647, 0.418], ["Si", 0.4859, 0.9791, 0.4154], ["Si", 0.792, 0.2787, 0.4278], ["Si", 0.4681, 0.4755, 0.4242], ["Si", 0.7617, 0.7828, 0.4205], ["Si", 0.1277, 0.3758, 0.3852], ["Si", 0.3746, 0.1284, 0.3794], ["Si", 0.1289, 0.8713, 0.3805], ["Si", 0.381, 0.6173, 0.3762], ["Si", 0.6292, 0.3741, 0.3866], ["Si", 0.8727, 0.1337, 0.3773], ["Si", 0.6269, 0.8768, 0.3736], ["Si", 0.8684, 0.6282, 0.3815], ["Si", 0.0054, 0.2554, 0.3378], ["Si", 0.2494, 0.0008, 0.3374], ["Si", 0.0002, 0.7479, 0.338], ["Si", 0.2458, 0.4968, 0.3374], ["Si", 0.5055, 0.2525, 0.339], ["Si", 0.7508, 0.0067, 0.3347], ["Si", 0.502, 0.7472, 0.3347], ["Si", 0.7463, 0.4993, 0.3393], ["Si", 0.125, 0.125, 0.2942], ["Si", 0.375, 0.375, 0.2942], ["Si", 0.125, 0.625, 0.2942], ["Si", 0.375, 0.875, 0.2942], ["Si", 0.625, 0.125, 0.2942], ["Si", 0.875, 0.375, 0.2942], ["Si", 0.625, 0.625, 0.2942], ["Si", 0.875, 0.875, 0.2942], ["Si", 0.0, 0.0, 0.2522], ["Si", 0.25, 0.25, 0.2522], ["Si", 0.0, 0.5, 0.2522], ["Si", 0.25, 0.75, 0.2522], ["Si", 0.5, 0.0, 0.2522], ["Si", 0.75, 0.25, 0.2522], ["Si", 0.5, 0.5, 0.2522], ["Si", 0.75, 0.75, 0.2522], ["Si", 0.125, 0.375, 0.2101], ["Si", 0.375, 0.125, 0.2101], ["Si", 0.125, 0.875, 0.2101], ["Si", 0.375, 0.625, 0.2101], ["Si", 0.625, 0.375, 0.2101], ["Si", 0.875, 0.125, 0.2101], ["Si", 0.625, 0.875, 0.2101], ["Si", 0.875, 0.625, 0.2101], ["Si", 0.0, 0.25, 0.1681], ["Si", 0.25, 0.0, 0.1681], ["Si", 0.0, 0.75, 0.1681], ["Si", 0.25, 0.5, 0.1681], ["Si", 0.5, 0.25, 0.1681], ["Si", 0.75, 0.0, 0.1681], ["Si", 0.5, 0.75, 0.1681], ["Si", 0.75, 0.5, 0.1681], ["Si", 0.125, 0.125, 0.1261], ["Si", 0.375, 0.375, 0.1261], ["Si", 0.125, 0.625, 0.1261], ["Si", 0.375, 0.875, 0.1261], ["Si", 0.625, 0.125, 0.1261], ["Si", 0.875, 0.375, 0.1261], ["Si", 0.625, 0.625, 0.1261], ["Si", 0.875, 0.875, 0.1261], ["Si", 0.9995, 0.9977, 0.0831], ["Si", 0.2537, 0.2499, 0.0848], ["Si", 0.003, 0.4931, 0.0853], ["Si", 0.2551, 0.7482, 0.0841], ["Si", 0.5045, 0.9925, 0.0845], ["Si", 0.7568, 0.2442, 0.0826], ["Si", 0.503, 0.4921, 0.0836], ["Si", 0.7541, 0.7478, 0.0843], ["Si", 0.1268, 0.3703, 0.0425], ["Si", 0.381, 0.122, 0.0452], ["Si", 0.1285, 0.872, 0.0427], ["Si", 0.3756, 0.6162, 0.0426], ["Si", 0.6294, 0.3655, 0.0409], ["Si", 0.8769, 0.1162, 0.0376], ["Si", 0.6317, 0.8709, 0.0412], ["Si", 0.8774, 0.615, 0.0446], ["Si", 0.0252, 0.2286, 0.9992], ["Si", 0.2341, 0.0243, 0.0048], ["Si", 0.0204, 0.7219, 0.0052], ["Si", 0.2263, 0.5162, 0.0004], ["Si", 0.5251, 0.2147, 0.0012], ["Si", 0.7323, 0.0061, 0.9941], ["Si", 0.529, 0.7165, 0.0046], ["Si", 0.7384, 0.5098, 0.0007], ["O", 0.8891, 0.3904, 0.4405], ["O", 0.2018, 0.5801, 0.7257], ["O", 0.8264, 0.1029, 0.8096], ["O", 0.237, 0.2208, 0.8979], ["O", 0.7369, 0.4532, 0.6164], ["O", 0.4644, 0.072, 0.7471], ["O", 0.9891, 0.7318, 0.8872], ["O", 0.4198, 0.8072, 0.694], ["O", 0.469, 0.7617, 0.9604], ["O", 0.0829, 0.1614, 0.8289], ["Hf", 0.3739, 0.3585, 0.9171], ["O", 0.1106, 0.9736, 0.6348], ["O", 0.9636, 0.2478, 0.7563], ["O", 0.2903, 0.949, 0.8738], ["O", 0.1829, 0.0584, 0.5596], ["Hf", 0.1476, 0.8073, 0.8728], ["O", 0.1991, 0.676, 0.6349], ["Ta", 0.8741, 0.3648, 0.913], ["Ta", 0.1342, 0.9873, 0.6915], ["O", 0.3086, 0.2636, 0.7998], ["O", 0.279, 0.6916, 0.4631], ["O", 0.7334, 0.6676, 0.8127], ["Hf", 0.3092, 0.1788, 0.7403], ["Ta", 0.1552, 0.3258, 0.8435], ["Hf", 0.7594, 0.0721, 0.8659], ["O", 0.4537, 0.2642, 0.9611], ["O", 0.9224, 0.7273, 0.6411], ["O", 0.8765, 0.0361, 0.6146], ["O", 0.7802, 0.436, 0.7715], ["Ta", 0.5447, 0.2739, 0.6728], ["O", 0.1818, 0.7627, 0.8155], ["Hf", 0.6529, 0.5873, 0.8613], ["O", 0.2779, 0.4606, 0.9576], ["O", 0.8029, 0.9623, 0.5043], ["Ta", 0.4193, 0.6401, 0.5117], ["O", 0.5561, 0.0164, 0.4579], ["O", 0.4924, 0.2765, 0.8748], ["O", 0.6871, 0.7729, 0.4636], ["Ta", 0.0987, 0.4441, 0.739], ["O", 0.0406, 0.5865, 0.4641], ["O", 0.0762, 0.9648, 0.9067], ["O", 0.2945, 0.4185, 0.8603], ["Hf", 0.0839, 0.778, 0.7669], ["O", 0.6265, 0.1122, 0.9864], ["O", 0.1502, 0.0715, 0.7515], ["Ta", 0.0391, 0.0835, 0.5931], ["O", 0.2873, 0.0656, 0.6886], ["O", 0.836, 0.9151, 0.872], ["O", 0.7982, 0.4544, 0.9587], ["Ta", 0.4249, 0.6767, 0.9119], ["O", 0.5936, 0.1046, 0.6683], ["Hf", 0.7535, 0.7308, 0.6604], ["O", 0.4888, 0.5175, 0.9119], ["O", 0.9879, 0.4771, 0.6055], ["Ta", 0.1242, 0.6994, 0.5008], ["O", 0.7618, 0.2149, 0.4726], ["O", 0.0343, 0.2406, 0.6113], ["O", 0.1333, 0.126, 0.9855], ["Hf", 0.0437, 0.6469, 0.6068], ["O", 0.7973, 0.2182, 0.9026], ["O", 0.4112, 0.2924, 0.706], ["O", 0.7793, 0.4611, 0.8761], ["O", 0.4875, 0.5513, 0.5547], ["Ta", 0.2212, 0.0491, 0.9115], ["O", 0.4935, 0.5533, 0.467], ["Ta", 0.8706, 0.348, 0.6102], ["O", 0.636, 0.0731, 0.5392], ["O", 0.1599, 0.8275, 0.7121], ["O", 0.9626, 0.03, 0.7006], ["O", 0.7722, 0.9472, 0.95], ["Hf", 0.6265, 0.9125, 0.5007], ["O", 0.6334, 0.615, 0.9915], ["Hf", 0.8025, 0.0619, 0.6702], ["O", 0.7341, 0.6927, 0.9088], ["O", 0.5141, 0.3377, 0.6216], ["O", 0.1242, 0.6228, 0.9895], ["O", 0.2326, 0.1813, 0.4694], ["O", 0.834, 0.2528, 0.6606], ["O", 0.9525, 0.4485, 0.7084], ["O", 0.0253, 0.7006, 0.5482], ["Hf", 0.6391, 0.0791, 0.779], ["O", 0.6541, 0.3775, 0.6987], ["Hf", 0.1307, 0.0557, 0.5005], ["O", 0.1333, 0.8684, 0.4932], ["Hf", 0.5289, 0.9479, 0.7038], ["O", 0.979, 0.2922, 0.9573], ["O", 0.9721, 0.6335, 0.767], ["Ta", 0.8556, 0.8052, 0.9164], ["O", 0.6074, 0.0427, 0.8388], ["O", 0.009, 0.0651, 0.4551], ["O", 0.5728, 0.2551, 0.7898], ["O", 0.5167, 0.7282, 0.8693], ["Hf", 0.5561, 0.5201, 0.6115], ["Hf", 0.8168, 0.319, 0.7228], ["O", 0.4352, 0.5588, 0.656], ["O", 0.8154, 0.2631, 0.5639], ["Ta", 0.4635, 0.3361, 0.8229], ["Ta", 0.9961, 0.1008, 0.7834], ["O", 0.8799, 0.8735, 0.4276], ["O", 0.4894, 0.7908, 0.5203], ["O", 0.972, 0.0997, 0.5358], ["O", 0.2576, 0.6966, 0.9031], ["O", 0.3829, 0.8768, 0.4302], ["O", 0.5327, 0.4929, 0.8251], ["O", 0.9431, 0.779, 0.9678], ["O", 0.2543, 0.6333, 0.5349], ["O", 0.9856, 0.9181, 0.7829], ["O", 0.1828, 0.3134, 0.7207], ["O", 0.1048, 0.4223, 0.7983], ["Ta", 0.789, 0.1268, 0.5223], ["Ta", 0.8022, 0.6002, 0.7659], ["O", 0.7368, 0.6533, 0.7162], ["O", 0.2977, 0.9866, 0.9601], ["O", 0.6386, 0.6818, 0.6197], ["O", 0.6344, 0.917, 0.7505], ["O", 0.75, 0.1456, 0.7299], ["Hf", 0.3132, 0.6643, 0.6809], ["O", 0.0252, 0.3713, 0.8792], ["O", 0.3705, 0.3679, 0.4391], ["O", 0.703, 0.9006, 0.6723]]}, "structure_after_r2scan": {"lattice_angstrom": [[10.88, 0.0, 0.0], [0.0, 10.88, 0.0], [0.0, 0.0, 32.357]], "sites_fractional": [["Si", 0.9699, 0.9872, 0.4143], ["Si", 0.269, 0.2609, 0.4248], ["Si", 0.9813, 0.5009, 0.4229], ["Si", 0.2845, 0.768, 0.4151], ["Si", 0.483, 0.9805, 0.4131], ["Si", 0.7874, 0.2816, 0.4244], ["Si", 0.4643, 0.4795, 0.4225], ["Si", 0.7598, 0.7848, 0.4192], ["Si", 0.1248, 0.3782, 0.3841], ["Si", 0.373, 0.1308, 0.3782], ["Si", 0.125, 0.8748, 0.3798], ["Si", 0.3777, 0.6191, 0.3747], ["Si", 0.6262, 0.3782, 0.3856], ["Si", 0.8699, 0.1352, 0.376], ["Si", 0.6259, 0.8784, 0.3729], ["Si", 0.8655, 0.6296, 0.3805], ["Si", 0.0048, 0.2555, 0.337], ["Si", 0.2493, 0.0008, 0.3367], ["Si", 0.9989, 0.7485, 0.3375], ["Si", 0.2448, 0.4961, 0.3364], ["Si", 0.505, 0.2535, 0.3382], ["Si", 0.7503, 0.0064, 0.3339], ["Si", 0.502, 0.7474, 0.3342], ["Si", 0.7461, 0.4999, 0.3382], ["Si", 0.125, 0.125, 0.2942], ["Si", 0.375, 0.375, 0.2942], ["Si", 0.125, 0.625, 0.2942], ["Si", 0.375, 0.875, 0.2942], ["Si", 0.625, 0.125, 0.2942], ["Si", 0.875, 0.375, 0.2942], ["Si", 0.625, 0.625, 0.2942], ["Si", 0.875, 0.875, 0.2942], ["Si", 0.0, 0.0, 0.2522], ["Si", 0.25, 0.25, 0.2522], ["Si", 0.0, 0.5, 0.2522], ["Si", 0.25, 0.75, 0.2522], ["Si", 0.5, 0.0, 0.2522], ["Si", 0.75, 0.25, 0.2522], ["Si", 0.5, 0.5, 0.2522], ["Si", 0.75, 0.75, 0.2522], ["Si", 0.125, 0.375, 0.2101], ["Si", 0.375, 0.125, 0.2101], ["Si", 0.125, 0.875, 0.2101], ["Si", 0.375, 0.625, 0.2101], ["Si", 0.625, 0.375, 0.2101], ["Si", 0.875, 0.125, 0.2101], ["Si", 0.625, 0.875, 0.2101], ["Si", 0.875, 0.625, 0.2101], ["Si", 0.0, 0.25, 0.1681], ["Si", 0.25, 0.0, 0.1681], ["Si", 0.0, 0.75, 0.1681], ["Si", 0.25, 0.5, 0.1681], ["Si", 0.5, 0.25, 0.1681], ["Si", 0.75, 0.0, 0.1681], ["Si", 0.5, 0.75, 0.1681], ["Si", 0.75, 0.5, 0.1681], ["Si", 0.125, 0.125, 0.1261], ["Si", 0.375, 0.375, 0.1261], ["Si", 0.125, 0.625, 0.1261], ["Si", 0.375, 0.875, 0.1261], ["Si", 0.625, 0.125, 0.1261], ["Si", 0.875, 0.375, 0.1261], ["Si", 0.625, 0.625, 0.1261], ["Si", 0.875, 0.875, 0.1261], ["Si", 0.9978, 1.0, 0.0829], ["Si", 0.2515, 0.2524, 0.084], ["Si", 0.0031, 0.4945, 0.0838], ["Si", 0.2514, 0.7517, 0.0843], ["Si", 0.5026, 0.9941, 0.0844], ["Si", 0.7545, 0.2468, 0.0826], ["Si", 0.5016, 0.4931, 0.0843], ["Si", 0.7525, 0.75, 0.0839], ["Si", 0.1299, 0.3741, 0.0389], ["Si", 0.3783, 0.1233, 0.0447], ["Si", 0.1245, 0.8746, 0.0415], ["Si", 0.375, 0.6199, 0.0445], ["Si", 0.6257, 0.3686, 0.0408], ["Si", 0.8756, 0.1213, 0.0375], ["Si", 0.6297, 0.8749, 0.0404], ["Si", 0.876, 0.6192, 0.0436], ["Si", 0.0211, 0.2327, 0.9973], ["Si", 0.2313, 0.0264, 0.0039], ["Si", 0.0175, 0.7253, 0.003], ["Si", 0.2323, 0.528, 0.9989], ["Si", 0.5205, 0.2186, 0.0011], ["Si", 0.7292, 0.0146, 0.9948], ["Si", 0.5254, 0.7185, 0.0056], ["Si", 0.7332, 0.515, 0.0014], ["O", 0.8869, 0.39, 0.4383], ["O", 0.1755, 0.6171, 0.7274], ["O", 0.809, 0.1182, 0.8046], ["O", 0.2237, 0.2354, 0.8975], ["O", 0.709, 0.4614, 0.6091], ["O", 0.4463, 0.0988, 0.742], ["O", 0.9797, 0.7548, 0.8797], ["O", 0.3988, 0.8353, 0.6866], ["O", 0.4496, 0.7564, 0.963], ["O", 0.0655, 0.1819, 0.8255], ["Hf", 0.3729, 0.3618, 0.916], ["O", 0.0949, 0.9953, 0.6329], ["O", 0.944, 0.2682, 0.7531], ["O", 0.2712, 0.9738, 0.8733], ["O", 0.1728, 0.0786, 0.5578], ["Hf", 0.1427, 0.8258, 0.8703], ["O", 0.1711, 0.6967, 0.6332], ["Ta", 0.8636, 0.3745, 0.9123], ["Ta", 0.1174, 0.0142, 0.6895], ["O", 0.2941, 0.2832, 0.7979], ["O", 0.2694, 0.6964, 0.4605], ["O", 0.7109, 0.6807, 0.8147], ["Hf", 0.2925, 0.2083, 0.7375], ["Ta", 0.1442, 0.3417, 0.8435], ["Hf", 0.742, 0.0885, 0.8613], ["O", 0.4443, 0.2692, 0.9613], ["O", 0.8966, 0.7503, 0.6375], ["O", 0.8618, 0.058, 0.6108], ["O", 0.76, 0.4556, 0.7685], ["Ta", 0.5266, 0.2981, 0.671], ["O", 0.1732, 0.7899, 0.8116], ["Hf", 0.6351, 0.5994, 0.8654], ["O", 0.2966, 0.5007, 0.953], ["O", 0.7972, 0.9699, 0.5005], ["Ta", 0.4057, 0.6485, 0.5084], ["O", 0.5508, 0.0175, 0.4563], ["O", 0.4834, 0.2849, 0.8721], ["O", 0.684, 0.7765, 0.4624], ["Ta", 0.0779, 0.4743, 0.7403], ["O", 0.0332, 0.5884, 0.4622], ["O", 0.0599, 0.9744, 0.9078], ["O", 0.2867, 0.4313, 0.8598], ["Hf", 0.0738, 0.7909, 0.7637], ["O", 0.6231, 0.1193, 0.9843], ["O", 0.1331, 0.1036, 0.7473], ["Ta", 0.0275, 0.1049, 0.5901], ["O", 0.2678, 0.0982, 0.6849], ["O", 0.8199, 0.936, 0.8704], ["O", 0.7921, 0.4578, 0.9592], ["Ta", 0.4003, 0.6637, 0.9172], ["O", 0.5734, 0.1295, 0.6627], ["Hf", 0.7332, 0.754, 0.6612], ["O", 0.4935, 0.5133, 0.9091], ["O", 0.9607, 0.4996, 0.6013], ["Ta", 0.1127, 0.7084, 0.4981], ["O", 0.7506, 0.2183, 0.469], ["O", 0.0197, 0.2627, 0.6073], ["O", 0.1305, 0.1291, 0.9825], ["Hf", 0.0182, 0.6684, 0.6037], ["O", 0.7858, 0.2306, 0.8986], ["O", 0.3964, 0.3242, 0.7053], ["O", 0.7665, 0.4733, 0.8768], ["O", 0.4689, 0.5634, 0.5536], ["Ta", 0.2022, 0.0638, 0.9142], ["O", 0.486, 0.5591, 0.4656], ["Ta", 0.8492, 0.3659, 0.6049], ["O", 0.6285, 0.076, 0.537], ["O", 0.1475, 0.8544, 0.7094], ["O", 0.9437, 0.0554, 0.6968], ["O", 0.775, 0.9546, 0.9516], ["Hf", 0.6208, 0.9154, 0.499], ["O", 0.6281, 0.6182, 0.9895], ["Hf", 0.7859, 0.0858, 0.6657], ["O", 0.7323, 0.7107, 0.9069], ["O", 0.4834, 0.3592, 0.621], ["O", 0.1241, 0.6276, 0.988], ["O", 0.2268, 0.1854, 0.4661], ["O", 0.8177, 0.2764, 0.6565], ["O", 0.937, 0.4725, 0.7068], ["O", 0.0101, 0.718, 0.5448], ["Hf", 0.62, 0.0985, 0.7746], ["O", 0.6397, 0.4062, 0.6931], ["Hf", 0.1242, 0.0641, 0.4982], ["O", 0.1305, 0.8782, 0.4909], ["Hf", 0.5075, 0.9753, 0.6979], ["O", 0.9713, 0.291, 0.9546], ["O", 0.9549, 0.6501, 0.7685], ["Ta", 0.8538, 0.8233, 0.9143], ["O", 0.5906, 0.0575, 0.8336], ["O", 0.0005, 0.0713, 0.4538], ["O", 0.5559, 0.2746, 0.7863], ["O", 0.4949, 0.7289, 0.8768], ["Hf", 0.5309, 0.5389, 0.6102], ["Hf", 0.7998, 0.3439, 0.7193], ["O", 0.4057, 0.5848, 0.6535], ["O", 0.8047, 0.2778, 0.5581], ["Ta", 0.4503, 0.3541, 0.8215], ["Ta", 0.9795, 0.1209, 0.7799], ["O", 0.8803, 0.8727, 0.4267], ["O", 0.4785, 0.7974, 0.5168], ["O", 0.9617, 0.1088, 0.5331], ["O", 0.2423, 0.7076, 0.9001], ["O", 0.3805, 0.8774, 0.4272], ["O", 0.5204, 0.5083, 0.8235], ["O", 0.9461, 0.7762, 0.963], ["O", 0.2396, 0.6423, 0.5321], ["O", 0.9774, 0.9383, 0.7761], ["O", 0.1694, 0.3508, 0.7207], ["O", 0.0906, 0.4411, 0.7988], ["Ta", 0.7792, 0.1331, 0.5189], ["Ta", 0.7827, 0.6209, 0.7677], ["O", 0.7237, 0.6823, 0.718], ["O", 0.2912, 0.9893, 0.9585], ["O", 0.6205, 0.6944, 0.6218], ["O", 0.6115, 0.9393, 0.7448], ["O", 0.7277, 0.1715, 0.725], ["Hf", 0.2874, 0.693, 0.6785], ["O", 0.0156, 0.3878, 0.8787], ["O", 0.3679, 0.371, 0.437], ["O", 0.6837, 0.9261, 0.6675]]}, "definitions": "The barrier for holes is the channel's valence edge less the insulator's, and that for electrons is the insulator's conduction edge less the channel's. By our own rule, the glass's valence edge passes over one filled level for every 20 anions, which in oxides usually puts it 0.2 to 0.7 eV under the highest, and with nitrogen can put it further. Its conduction edge passes over up to as many empty levels that are spread over fewer than ten atoms.", "run_times": ["r²SCAN and HSE06 on the channel's crystal in our DFT code (8 atoms): 26 s on 16 vCPUs (Intel Xeon).", "melt, quench and vibrations of the glass with PET-MAD, 6 runs (104 atoms): 1,534 to 1,599 s each on 4 vCPUs (AMD EPYC).", "r²SCAN relaxation of the glass in our DFT code, 6 runs (104 atoms): 231 to 659 s each on 16 vCPUs (AMD EPYC, Intel Xeon).", "levels of the glass in our DFT code, once with HSE06 and twice with dielectric-dependent PBE0, 6 runs (104 atoms): 315 to 992 s each on 16 vCPUs (AMD EPYC, Intel Xeon).", "melt and quench of the insulator on the channel with PET-MAD, 10 runs (208 atoms): 1,028 to 1,961 s each on 16 vCPUs (AMD EPYC, Intel Xeon).", "r²SCAN relaxation of the stack in our DFT code, 10 runs (208 atoms): 125 to 600 s each on 16 vCPUs (AMD EPYC, Intel Xeon)."]}